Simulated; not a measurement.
{"formula": "BiMgO3", "space_group": "R3", "property": "infrared spectrum", "method": {"name": "r²SCAN, from the harmonic vibrations at Γ and the Born charges", "program": "dft", "known_error": "In our tests of r²SCAN on 200 measured infrared and Raman lines of 41 crystals, half of the frequencies were within 1.6% and nine in ten within 7%, soft ones worst, but no intensity was compared with a measurement."}, "notes": ["By symmetry, the optical modes are 9A + 9E, seen in both Raman and infrared spectra.", "Only a few kinds of bond are examined in naming a mode's motion, so it may also stretch others.", "The lines are at their harmonic, transverse frequencies. Stability away from Γ wasn't calculated. Intensities are areas, averaged over directions and for a mole of the formula as it's written. A relative one has the largest as 100. Brackets give the direction of the field that is absorbed. Only the main shares of the kinetic energy are given.", "r²SCAN can greatly overstate the polar distortion of a salt of Pb or Bi, and the frequencies and the static permittivity may then be well off.", "The values leave out spin–orbit coupling.", "The remaining notes are on the crystal's structure and ground state.", "The gap in r²SCAN is typically 20 to 30% too narrow, by our tests."], "caution": "Some of these results are doubtful; see the notes after them.", "values": {"infrared_active_lines": 18, "strongest_line_cm-1": 317, "its_intensity_km_per_mol": 618, "total_intensity_km_per_mol": 3988, "highest_polar_longitudinal_frequency_cm-1": 612, "lines": [{"frequency_cm-1": 103, "symmetry": "A (∥ c)", "relative_intensity": 3, "raman_active": true, "kinetic_energy": "Bi 94%"}, {"frequency_cm-1": 127, "symmetry": "E (⊥ c)", "relative_intensity": 51, "raman_active": true, "kinetic_energy": "Bi 74%, O 20%"}, {"frequency_cm-1": 207, "symmetry": "E (⊥ c)", "relative_intensity": 32, "raman_active": true, "kinetic_energy": "Bi 36%, O 34%, Mg 30%"}, {"frequency_cm-1": 238, "symmetry": "E (⊥ c)", "relative_intensity": 6, "raman_active": true, "kinetic_energy": "O 87%"}, {"frequency_cm-1": 266, "symmetry": "A (∥ c)", "relative_intensity": 94, "raman_active": true, "kinetic_energy": "O 83%"}, {"frequency_cm-1": 280, "symmetry": "A (∥ c)", "relative_intensity": 0, "raman_active": true, "kinetic_energy": "Mg 85%", "motion": "stretches Mg–O"}, {"frequency_cm-1": 285, "symmetry": "E (⊥ c)", "relative_intensity": 95, "raman_active": true, "kinetic_energy": "O 57%, Mg 41%"}, {"frequency_cm-1": 288, "symmetry": "A (∥ c)", "relative_intensity": 12, "raman_active": true, "kinetic_energy": "O 78%, Mg 20%"}, {"frequency_cm-1": 317, "symmetry": "E (⊥ c)", "relative_intensity": 100, "raman_active": true, "kinetic_energy": "O 48%, Mg 46%", "motion": "stretches Mg–O"}, {"frequency_cm-1": 326, "symmetry": "A (∥ c)", "relative_intensity": 22, "raman_active": true, "kinetic_energy": "Mg 75%, O 16%", "motion": "stretches Mg–O"}, {"frequency_cm-1": 328, "symmetry": "E (⊥ c)", "relative_intensity": 85, "raman_active": true, "kinetic_energy": "O 50%, Mg 49%", "motion": "stretches Mg–O"}, {"frequency_cm-1": 355, "symmetry": "A (∥ c)", "relative_intensity": 7, "raman_active": true, "kinetic_energy": "O 94%"}, {"frequency_cm-1": 402, "symmetry": "E (⊥ c)", "relative_intensity": 39, "raman_active": true, "kinetic_energy": "O 98%", "motion": "stretches Bi–O"}, {"frequency_cm-1": 459, "symmetry": "A (∥ c)", "relative_intensity": 18, "raman_active": true, "kinetic_energy": "O 97%", "motion": "stretches Bi–O"}, {"frequency_cm-1": 475, "symmetry": "E (⊥ c)", "relative_intensity": 26, "raman_active": true, "kinetic_energy": "O 93%", "motion": "stretches Bi–O and Mg–O"}, {"frequency_cm-1": 529, "symmetry": "A (∥ c)", "relative_intensity": 18, "raman_active": true, "kinetic_energy": "O 98%", "motion": "stretches Bi–O and Mg–O"}, {"frequency_cm-1": 548, "symmetry": "E (⊥ c)", "relative_intensity": 37, "raman_active": true, "kinetic_energy": "O 96%", "motion": "stretches Bi–O and Mg–O"}, {"frequency_cm-1": 602, "symmetry": "A (∥ c)", "relative_intensity": 2, "raman_active": true, "kinetic_energy": "O 99%", "motion": "stretches Bi–O and Mg–O"}]}, "structure": {"cell": {"a": 5.542, "c": 14.216}, "sites": [["Bi", "3a", 0, 0, 0], ["Bi", "3a", 0, 0, 0.2738], ["Mg", "3a", 0, 0, 0.4829], ["Mg", "3a", 0, 0, 0.7745], ["O", "9b", 0.017, 0.313, 0.8731], ["O", "9b", 0.0289, 0.6151, 0.0435]], "relaxed_in": "r²SCAN", "starting_structure": "a calculated one from the Alexandria database"}, "ground_state": {"method": "r²SCAN", "program": "dft", "energy_above_hull_meV_per_atom": 76, "magnetic_order": "none"}, "notes_on_the_results": {"notes": ["The second strongest line, at 285 cm⁻¹, is 95% as strong as the strongest, so a small error could make them change places.", "The Born charges, as means over directions and each element's atoms, are 4.40 for Bi, 2.35 for Mg and −2.25 for O. A line's dipole needn't follow from the mean Born charges, since their principal values run from 2.97 to 5.23 for Bi and from −3.24 to −1.35 for O."]}, "run_times": {"this_property": ["r²SCAN DFPT Γ-point phonons, permittivity and Born charges with their ground state (10 atoms, 5×5×5 k-mesh, further k-points of its own for the field's response): 61 s on 4 vCPUs (Intel Xeon 6975P-C)."]}}